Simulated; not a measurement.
{"formula": "La3Ga5SnO14", "space_group": "P321", "property": "point defect", "of": {"defect": "N on O's site", "site": ["O", "6g", 0.0828, 0.2266, 0.7585]}, "method": {"name": "HSE06 supercell at one k-point, with the atoms held where r²SCAN left them after a search in PBEsol, and corrected for its size", "program": "VASP 6.6.1, with our DFT code for the band gap and the permittivities, and pydefect 0.10.1 for the correction"}, "notes": ["Only the nearest neighbours are listed, so longer bonds may be left out.", "The remaining notes are on the crystal's structure and ground state.", "The gap in r²SCAN is typically 20 to 30% too narrow, by our tests."], "caution": "Some of these results are doubtful; see the notes after them.", "values": {"host_band_gap_eV": 5.18, "stable_charges": null, "transition_levels": [{"charges": "+3/+2", "above_valence_band_eV": 1.24, "below_conduction_band_eV": 3.93}, {"charges": "+2/0", "above_valence_band_eV": null, "below_conduction_band_eV": null}, {"charges": "0/-1", "above_valence_band_eV": 2.36, "below_conduction_band_eV": 2.82}]}, "structure": {"cell": {"a": 8.281, "c": 5.167}, "sites": [["La", "3e", 0.4279, 0, 0], ["Ga", "2d", "1/3", "2/3", 0.4697], ["Ga", "3f", 0.7558, 0, 0.5], ["Sn", "1a", 0, 0, 0], ["O", "2d", "1/3", "2/3", 0.8191], ["O", "6g", 0.0828, 0.2266, 0.7585], ["O", "6g", 0.147, 0.6886, 0.3049]], "relaxed_in": "r²SCAN", "starting_structure": "a measured one from the Crystallography Open Database"}, "ground_state": {"method": "r²SCAN", "program": "our DFT code", "energy_above_hull_meV_per_atom": 0, "magnetic_order": "none"}, "notes_on_the_results": {"notes": ["By its imaginary polar vibration the perfect crystal would distort at 0 K, and these numbers are for the undistorted form.", "Charges from +3 to −1 were calculated, in a supercell of 69 atoms whose images lie 9.8 Å apart. There, at one mean-value k-point, away from Γ, VASP relaxed 17 defect structures with PBEsol, and then, with r²SCAN, the best at each charge that the defect held. A relaxation stops, often at its first step in the second functional, once it is predicted to gain under 4 meV more in the first or 8 meV in the second, and that gain is counted. One that runs out of steps may have up to 50 meV left. The size correction (after Kumagai and Oba) uses a static permittivity taken as 19 to 112 by axis. In our DFT code's perturbation theory with r²SCAN a polar vibration is imaginary, at 20i cm⁻¹, so the crystal has no static permittivity of its own, and that vibration is taken as real and very soft. Of three sites it is on the one that is lowest at a charge of −1, by 0.33 and 0.55 eV in PBEsol. Its other charges were started only there, and on another site its levels may differ.", "VASP then ran HSE06 on five of the defect's structures and on the perfect cell, with the atoms held. Those are the states that were stable in r²SCAN or might become so, and the hybrid hasn't tested any other charge. The valence-band top is the perfect cell's highest level, moved by r²SCAN's step from its k-point to the true top, and the gap of 5.2 eV is HSE06's by our DFT code. These values leave out spin–orbit coupling, which hardly changes the ground state's gap.", "The study in r²SCAN has these doubts. The closed shell at a charge of +1 came out unstable beside a stable open one, from whose structure it wasn't started. So a lower form or spin of it may have been missed, and its energy and levels aren't settled. The hybrid ran only on its structures, so a level beside a charge of +1 isn't settled here either.", "As the Fermi level rises through the gap, the defect's charge seems to go from +3 to +2, then 0, then −1. (+3/+2) lies 1.24 eV above the valence-band top and 3.93 eV below the conduction-band bottom. (+2/0) isn't settled, and came out 1.79 eV above the valence-band top and 3.38 eV below the conduction-band bottom. It takes more than one electron at once (negative U), and there the charge +1 lies 0.53 eV higher. (0/−1) lies 2.36 eV above the valence-band top and 2.82 eV below the conduction-band bottom.", "Counting from the valence-band top, the study from r²SCAN's energies, in the same gap, has (+3/+2) at 1.03 eV; (+2/0) at 1.66 eV; (0/−1) at 2.31 eV. Not all of that study's levels are settled.", "At a charge of −1, it has 2 Ga at 1.87 to 2.14 Å, 1 Sn at 2.09 Å and 1 La at 2.52 Å, where O had 1 Ga at 1.84 Å, 1 Sn at 2.06 Å and 1 La at 2.44 Å, and lies 0.4 Å off the site. At a charge of 0, with one unpaired electron and 80% of the atoms' spin on one N, it has 1 Ga at 1.88 Å, 1 Sn at 2.11 Å and 1 La at 2.51 Å, where O had 1 Ga at 1.84 Å, 1 Sn at 2.06 Å and 1 La at 2.44 Å. At a charge of +2, with one unpaired electron and 70% of the atoms' spin on one N, it has 1 O at 1.41 Å and 1 Ga at 1.91 Å, where O had 1 Ga at 1.84 Å, 1 Sn at 2.06 Å and 1 La at 2.44 Å (of which 1 La is now 2.80 Å away and 1 Sn is now 2.97 Å away), and lies 0.9 Å off the site. At a charge of +3, it has 2 O at 1.40 to 1.59 Å and 1 Ga at 1.94 Å, where O had 1 Ga at 1.84 Å, 1 Sn at 2.06 Å and 1 La at 2.44 Å (of which 1 La is now 2.74 Å away and 1 Sn is now 2.93 Å away), and lies 0.7 Å off the site, and one O atom has moved 1.6 Å towards the defect's site.", "At a charge of +3, HSE06 leaves a force of 0.9 eV/Å, net of any in the perfect cell, on an atom, so that state might gain up to some tenths of an eV by relaxing.", "At a charge of +3 at least one starting structure didn't settle, or rearranged the whole cell, and is left out.", "HSE06 often makes so wide a gap too narrow, by a few tenths of an eV or, in the widest, by over 2 eV, so levels may lie further from one edge or both than is given, and one just inside the true gap may be missed."], "on_the_method": {"known_error": "Only two deep acceptors' levels were checked, which were 0.06 and 0.13 eV deeper than measured."}}, "run_times": {"this_property": ["Our DFT code, r²SCAN single point (23 atoms, 36 k-points): 14 s on 4 vCPUs (AMD EPYC).", "Our DFT code, HSE06 single point with band energies (23 atoms, 36 k-points, bands at 1 k-point): 1.8 min on 16 vCPUs (AMD EPYC).", "Our DFT code, r²SCAN single point with band energies (23 atoms, 72 k-points, bands at 4 k-points): 20 s on 4 vCPUs (AMD EPYC).", "Our DFT code, r²SCAN DFPT Γ-point phonons, permittivity and Born charges with their ground state (23 atoms, 36 k-points, further k-points of its own for the field's response): 80 s on 16 vCPUs (AMD EPYC).", "pydefect, finite-size charge corrections, 22 runs: 2 to 7 s each on 4 vCPUs, summing to 69 s.", "Its runs, timed or not, include those on the perfect crystal, and the semilocal search for the defect's structures."]}}